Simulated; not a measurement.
{"property": "migration barrier of a dopant or an impurity", "host": "BAs", "host_structure": "zinc-blende", "guest": "Mo", "defect": "interstitial Mo", "charge": 1, "unpaired_electrons": 1, "choice_of_charge": "A rough first look in r²SCAN tried the charges +4, +3, +2, +1 and 0. This one was taken as the lowest of those over part of the gap. It needn't be the stable one at a given Fermi level.", "definition": "The highest point of the lowest path that was found on which the guest can travel without end in at least one direction, counted from the defect's lowest form (a form is a relaxed local minimum), at a fixed charge and spin. As for diffusion in equilibrium, the path needn't pass through that form, though a guest that starts there has to get out of it first. The guest may take a host atom's site while that atom stays beside it (within 3.3 Å for the lowest form, unless the path has a lower one, and about 4.7 Å on the way, or 0.3 Å more in the larger cell). It leaves out the energy to form the defect, and any trapping at others.", "method": "Plane-wave PAW DFT in our DFT code, on the host's r²SCAN lattice, with the supercell fixed and all atoms free. Forms were relaxed from many starts and joined by climbing-image elastic bands, in r²SCAN at 420 eV, in 64 sites with 2×2×2 k-points. The search then went on from its low forms and hops in 216 sites with one mean-value k-point. In all it took 161 relaxations and 118 bands in r²SCAN. r²SCAN's barrier is from single points on the deciding structures, at 520 eV with 2×2×2 k-points. HSE06's adds to each of those the change from r²SCAN to HSE06 in the 64-site cell, where both relaxed the forms and the bands. HSE06 had no search of its own. The number of unpaired electrons was held, and a path on which it changes could be lower. A charged cell has a uniform background, and no correction, which would nearly cancel in a barrier. There is no zero-point, thermal, spin–orbit or added dispersion term.", "known_errors": "Against measured barriers of interstitials, r²SCAN missed 13 in covalent semiconductors, mostly silicon, by 0.11 eV on average (at worst 0.75 too low); 5 of H, Li and He in TiO₂, SnO₂ and In₂O₃ by 0.42 eV on average (at worst 1.15 too low); and 10 loosely measured ones, most in nitrides, by 0.43 eV on average (at worst 1.15 too low). HSE06 did about as well. None was of a halogen or in HfO₂, ZrO₂ or Al₂O₃, and a measured barrier can include trapping or be along a harder direction. The search can miss a lower form or path. A second one, with other random starts and twice the effort, moved 3 of 97 barriers by over 0.1 eV. VASP, on the same structures, came within 0.02 eV of 18 r²SCAN barriers of closed-shell defects in hosts with a gap, on average, and 0.11 at worst.", "doubts": ["Some of these results are doubtful; see the notes after them."], "migration_barrier_eV": {"r2SCAN": 3.33, "HSE06": 3.38}, "r2SCAN_barrier_is_for_travel": "in all three dimensions", "directions": {"about": "These are r²SCAN's as relaxed, and those by extent count from form A. Directions and planes are in the conventional cell, and stand for their equivalents, which together may span more dimensions than one path does. All but the lowest had a lighter search, and so are upper bounds.", "r2SCAN_barriers_by_extent_of_travel_eV": {"in all three dimensions": 3.36}}, "path": {"about": "Structures and energies here are r²SCAN's as relaxed, before the final single points, and energies count from form A. A letter stands for all of a form's copies by symmetry, and a hop may be taken either way. Up to five of the lowest forms are listed, with those on the path. Other atoms than those named may lie well off their sites.", "forms": {"A": {"r2SCAN_energy_eV": 0.0, "is": "Mo between the sites. Nearest to the guest are 4 B at 2.12 to 2.27 Å and 6 As at 2.55 to 2.58 Å."}, "B": {"r2SCAN_energy_eV": 2.19, "is": "Mo on a site of B, with a displaced B atom 2.0 Å from it. Nearest to the guest are 1 B at 1.98 Å and 4 As at 2.34 to 2.41 Å."}, "C": {"r2SCAN_energy_eV": 2.35, "is": "Mo between the sites. Nearest to the guest are 4 As at 2.29 to 2.38 Å and 6 B at 2.43 to 2.51 Å."}, "D": {"r2SCAN_energy_eV": 2.67, "is": "Mo between the sites. Nearest to the guest are 1 B at 2.04 Å, 2 As at 2.28 Å, 4 B at 2.51 Å and 2 As at 2.52 to 2.53 Å."}, "E": {"r2SCAN_energy_eV": 3.4, "is": "Mo 0.8 Å from a site of As, with a displaced B atom 2.0 Å from it, and a host atom on another element's site. Nearest to the guest are 4 B at 1.96 to 2.27 Å and 1 As at 2.37 Å."}}, "hops": [{"hop": 1, "between": ["A", "C"], "largest_moves": "Mo by 2.0 Å", "r2SCAN_energies_along_it_eV": [0.0, 0.0, 0.65, 2.2, 3.36, 2.62, 2.35], "is_the_highest": true, "its_moments_or_occupations_change_on_the_way": true}], "a_sequence_of_hops_that_repeats": [1, 1], "at_the_highest_saddle": "Nearest to the guest are 1 B at 2.00 Å, 3 As at 2.27 to 2.49 Å and 2 B at 2.33 to 2.39 Å."}, "other_spins_with_energies_over_this_lowest_form": [{"unpaired_electrons": 3, "lowest_form_eV": {"r2SCAN": 1.03, "HSE06": 1.1}, "top_of_its_path_eV": {"r2SCAN": 3.1, "HSE06": 3.05}}], "r2SCAN_as_relaxed_by_sites_in_the_supercell_eV": {"64": 3.43, "216": 3.36, "64, for the larger cell's form and saddle": 3.43}, "structures": {"about": "The cells are the host's r²SCAN ones. The atoms are those within 4.5 Å of the guest, in Å from it, as r²SCAN relaxed them. The saddle needn't lie beside the lowest form.", "space_group": "F-43m (216)", "conventional_cell_ang": [[4.784, 0.0, 0.0], [0.0, 4.784, 0.0], [0.0, 0.0, 4.784]], "supercell_ang": [[0.0, -14.351, 0.0], [-14.351, 0.0, 0.0], [0.0, 0.0, -14.351]], "lowest_form": ["Mo 0.00 0.00 0.00", "B -1.26 1.26 -1.15", "B -1.26 -1.16 1.27", "B 1.16 1.27 1.27", "B 1.31 -1.31 -1.31", "As 0.10 -0.09 -2.54", "As 0.09 -2.55 -0.08", "As 2.55 -0.09 -0.08", "As -2.57 0.00 0.02", "As 0.00 2.57 0.02", "As -0.01 0.01 2.58", "B -3.61 -1.24 -1.23", "B 1.24 3.62 -1.23", "B -1.19 -1.25 -3.63", "B 1.25 1.19 -3.63", "B -1.19 -3.64 -1.24", "B 3.64 1.19 -1.24", "B 1.24 -1.24 3.62", "B 1.25 -3.64 1.20", "B 3.64 -1.24 1.20", "B -3.64 1.23 1.24", "B -1.23 3.64 1.24", "B -1.23 1.23 3.65", "As -2.38 2.38 -2.42", "As -2.38 -2.41 -2.40", "As -2.39 2.40 2.41", "As 2.41 2.38 -2.40", "As -2.38 -2.44 2.39", "As 2.41 -2.41 2.39", "As 2.44 2.38 2.39", "As 2.48 -2.48 -2.46"], "highest_saddle": ["Mo 0.00 0.00 0.00", "B 0.28 -1.93 -0.43", "As 1.92 -0.30 1.18", "B 0.31 0.82 2.15", "As -1.22 -0.33 -1.96", "B -2.21 0.79 -0.45", "As -0.94 2.13 0.88", "As 1.43 1.96 -1.54", "B 2.76 0.80 -0.33", "B 0.23 0.81 -2.86", "As -0.95 -2.89 0.85", "B 0.27 3.23 -0.36", "B -2.10 -1.60 2.02", "As -0.92 -0.41 3.26", "As -3.33 -0.42 0.81", "As 1.51 -2.91 -1.62", "B 2.84 -1.71 2.19", "B -2.25 -1.72 -2.90", "As 1.51 2.02 3.28", "B 2.66 -1.61 -2.75", "As 3.87 -0.43 -1.56", "As -3.36 2.03 -1.59", "As 1.46 -0.42 -3.97", "B -2.17 3.21 2.08", "As 3.92 2.03 0.84"]}, "notes_on_the_results": {"doubts": ["If the spin changes on the way, to 3 unpaired electrons, the barrier in r²SCAN could be as low as 3.10 eV. The crossing between the spins wasn't calculated.", "If the spin changes on the way, to 3 unpaired electrons, the barrier in HSE06 could be as low as 3.05 eV. The crossing between the spins wasn't calculated."]}, "warnings_in_any_run_including_those_set_aside": {"cutoff_below_recommended": "The cutoff of 420 eV is below the recommended 500 eV.", "changed_orbitals": "An atom's p, d or f electrons moved to other orbitals or atoms between two SCF runs.", "lost_moment": "At image 6 and the last end point: An atom or the cell lost its initial magnetic moment.", "changed_spin": "The magnetic moment of an atom or the cell changed by 0.1 Bohr magnetons between two SCF runs.", "neb_electronic_states": "The barrier may be based on energies from two different electronic states.", "neb_end_point": "The first end point has a residual force of 0.0984 eV/Å, so the barrier from this end point is underestimated.", "barrier_in_doubt": "Irregular forces or failed SCFs left it unclear whether the highest-energy image is a first-order saddle point.", "band_order_not_read": "Two electronic states cross at the path's highest point."}, "run_times": ["a first look at one charge, with several r²SCAN relaxations side by side, in our DFT code (65 atoms): 1,255 s on 16 vCPUs (AMD EPYC).", "a stretch of the search, which is many r²SCAN relaxations and elastic bands, in our DFT code, 15 runs (65 atoms): 2,566 to 6,910 s each on 16 vCPUs (AMD EPYC).", "r²SCAN single point, in our DFT code, 7 runs (65 atoms): 31 to 61 s each on 16 vCPUs (AMD EPYC).", "a stretch of the search, which is many r²SCAN relaxations and elastic bands, in our DFT code, 3 runs (217 atoms): 2,459 to 6,562 s each on 32 vCPUs (AMD EPYC).", "r²SCAN single point, at the higher cutoff and on the finer mesh, in our DFT code, 6 runs (217 atoms): 472 to 703 s each on 16 vCPUs (AMD EPYC).", "relaxations in r²SCAN and then in HSE06, in our DFT code, 2 runs (65 atoms): 421 to 715 s each on 16 vCPUs (AMD EPYC).", "elastic bands in r²SCAN and then in HSE06, with their ends' relaxations, in our DFT code, 4 runs (65 atoms): 1,721 to 2,617 s each on 16 vCPUs (AMD EPYC).", "elastic bands in r²SCAN and then in HSE06, with their ends' relaxations, in our DFT code, 7 runs (65 atoms): 1,779 to 5,077 s each on 32 vCPUs (AMD EPYC, Intel Xeon).", "HSE06 single point, in our DFT code, 2 runs (65 atoms): 192 to 388 s each on 16 vCPUs (AMD EPYC)."]}